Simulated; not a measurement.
{"formula": "BaGa2I4", "space_group": "C2/m", "property": "spin–orbit splittings at the band edges", "method": {"name": "r²SCAN with spin–orbit coupling", "program": "dft", "known_error": "In our tests on 11 semiconductors with no atom heavier than tellurium, r²SCAN's split-off energies were typically 5% under the measured ones (in Carrier and Wei, arXiv:cond-mat/0403409), while its gaps are usually too narrow, and its spin splittings have had only one test against measurement (Sakano et al., arXiv:1205.3005)."}, "notes": ["The bands, and so the gap, were made self-consistent with spin–orbit coupling, with no atom moved.", "The crystal has an inversion, which with time reversal keeps every level twofold, so no band's spins are split.", "Coordinates of k are in the reciprocal axes of the conventional cell.", "The remaining notes are on the crystal's structure and ground state.", "The gap of a halide in r²SCAN+rVV10 is typically 25 to 35% too narrow, by our tests."], "values": {"r²SCAN_gap_without_the_coupling_eV": 2.57, "r²SCAN_gap_with_the_coupling_eV": 2.51, "valence_top_at": "near k = (1, 0.14, 0)", "conduction_bottom_at": "zone-boundary point k = (1, 0, 0)", "valence_spin_splitting_meV": 0, "valence_spin_splitting_coefficient_α_eV_Å": 0, "conduction_spin_splitting_meV": 0, "conduction_spin_splitting_coefficient_α_eV_Å": 0}, "structure": {"cell": {"a": 17.316, "b": 4.906, "c": 7.741, "beta": 115.2}, "sites": [["Ba", "2a", 0, 0, 0], ["Ga", "4i", 0.2671, 0, 0.2918], ["I", "4i", 0.1245, 0, 0.4843], ["I", "4i", 0.3667, 0, 0.0232]], "relaxed_in": "r²SCAN+rVV10", "starting_structure": "a calculated one from the Alexandria database"}, "ground_state": {"method": "r²SCAN+rVV10", "program": "dft", "energy_above_hull_meV_per_atom": 140, "magnetic_order": "none"}, "notes_on_the_results": {"notes": ["Without the coupling, neither edge is a threefold level that lies clear of the other bands, so no split-off energy is given."]}, "run_times": {"this_property": ["r²SCAN single point, 2 runs (7 atoms): 7 s (36 k-points) and 15 s (135 k-points) on 4 vCPUs (Intel Xeon).", "r²SCAN single point with band energies, 2 runs (7 atoms, 36 k-points): 13 s (bands at 23 k-points) and 22 s (bands at 62 k-points) on 4 vCPUs (Intel Xeon).", "r²SCAN+SOC single point with band energies (7 atoms, 36 k-points, with a search for the band edges over many further k-points): 12 s on 16 vCPUs (Intel Xeon).", "Together these used 7.0 vCPU-minutes."]}}